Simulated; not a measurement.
{"formula": "TaMnIrPt", "space_group": "Pmmm", "property": "electric field gradients and quadrupole couplings", "method": {"name": "r²SCAN", "program": "dft", "known_error": "These runs use the DFT code's usual PAW data, as the ground state did."}, "notes": ["The gradients are for atoms at rest. Vzz is the tensor's principal value of largest size. A coupling is the size of eQVzz/h, for the isotope's tabulated quadrupole moment Q (Stone, IAEA, INDC(NDS)-0833, 2021).", "Spin–orbit coupling is left out, which can move the gradients at and beside Ta, Ir and Pt. In our tests it moved some heavy elements' by next to nothing, and Bi's in Bi₂Se₃ by over half.", "We haven't compared a gradient at Pt with measurement, so the known error doesn't cover it.", "The gradients are those of the magnetic state, whose order, uneven filling of the orbitals or slight distortion can give a site a gradient or an asymmetry that the structure's symmetry forbids. Where it makes a site's atoms differ, the largest is given. An NQR line leaves out the hyperfine field of that order, which would split it.", "The remaining notes are on the crystal's structure and ground state.", "r²SCAN can give a metal moments that are too large, or that the real one lacks, and can choose the wrong order."], "caution": "Some of these results are doubtful; see the notes after them.", "values": {"sites": {"Ta": {"Vzz_1e21_V_per_m2": 4.0, "asymmetry": 0.63, "isotope": "181Ta", "quadrupole_coupling_size_MHz": 307, "highest_NQR_line_MHz": 62.9}, "Mn": {"Vzz_1e21_V_per_m2": -1.58, "asymmetry": 1.0, "isotope": "55Mn", "quadrupole_coupling_size_MHz": 12.6, "highest_NQR_line_MHz": 3.33}, "Ir": {"Vzz_1e21_V_per_m2": -2.87, "asymmetry": 0.43, "Vzz_axis": "along c", "isotope": "191Ir", "quadrupole_coupling_size_MHz": 56.5, "highest_NQR_line_MHz": 29.1}, "Pt": {"Vzz_1e21_V_per_m2": 4.88, "asymmetry": 0.9}}}, "structure": {"cell": {"a": 3.879, "b": 3.816, "c": 4.036}, "sites": [["Ta", "1a", 0, 0, 0], ["Mn", "1d", 0.5, 0, 0.5], ["Ir", "1f", 0.5, 0.5, 0], ["Pt", "1g", 0, 0.5, 0.5]], "relaxed_in": "r²SCAN", "starting_structure": "a calculated one from the Alexandria database"}, "ground_state": {"method": "r²SCAN", "program": "dft", "energy_above_hull_meV_per_atom": 91, "magnetic_order": "ferromagnetic"}, "notes_on_the_results": {"notes": ["By Löwdin's projections in the DFT code, Ir's d orbitals hold 8.03 electrons, and dxy + dx²−y² − (dxz + dyz)/2 − dz² is −0.02, with z along the axis of Vzz. These counts move charge from anions to cations, so they compare only between sites with like neighbours, and to about 0.03 electron. A positive imbalance makes Vzz more positive, but uneven p orbitals, which aren't counted, often outweigh it.", "The gradient at Pt is what is left of large parts that cancel.", "The gradient at Ir is less sure than the known error says.", "At Ta, Mn and Pt, a coarser mesh of k-points may change the gradient by up to a quarter, or by 0.04 × 10²¹ V/m² where it is small.", "Where the asymmetry is near 1, Vzz's sign and axis say little."]}, "run_times": {"this_property": ["r²SCAN single point with electric field gradients (4 atoms, 16,758 k-points, spin-polarised): 2.4 min on 16 vCPUs (Intel Xeon).", "r²SCAN single point with electric field gradients on a coarser k-mesh as a check (4 atoms, 6,300 k-points, spin-polarised): 40 s on 16 vCPUs (Intel Xeon).", "r²SCAN single point (4 atoms, 3,456 k-points, spin-polarised): 37 s on 16 vCPUs (AMD EPYC).", "Together these used 58 vCPU-minutes."]}}